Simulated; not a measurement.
{"series": "Ions by the loss of X from InEtX, in the gas", "what_changes": "the ligand X", "about": "These values are gathered from the members' own records, and the series may have further members that aren't given here. A pair of members is compared in the methods that have both. The methods disagree on it if two put it in opposite orders, each by more than any stated margin, and it's otherwise too close to tell if one is within that margin. Signs are counted likewise. A percentage is null where the mean size is within the margin. Agreement between methods doesn't show that they're right.", "quantities": [{"quantity": "the threshold at 0 K of dissociative attachment, with the electron on what is lost, in eV", "methods_and_checks": ["A threshold is the least energy that an electron has to bring for the parts at rest, with no barrier or resonance calculated, and a negative one means that the step gives out energy. Single points in PySCF, in a triple-zeta basis with diffuse functions (quadruple zeta for CCSD(T)), on ωB97X-D3(BJ) structures, with a shared spin–orbit shift and, unless the value is vertical, zero-point energy. A member may never have been made. Each ion has the lowest form that any start reached. Other isomers weren't searched for, and may lie lower. Thresholds of attachment aren't checked against measurements."], "members": [{"member": "e⁻ + InHEt → InEt + H⁻ (X = H)", "ωB97M-V": 0.71, "PBE0-D3(BJ)": 0.85, "r²SCAN-D4": 0.9, "B2GP-PLYP-D3(BJ)": 0.79, "CCSD(T)": 0.66}, {"member": "e⁻ + InMeEt → InEt + CH3⁻ (X = Me)", "ωB97M-V": 1.12, "PBE0-D3(BJ)": 1.25, "r²SCAN-D4": 1.27, "B2GP-PLYP-D3(BJ)": 1.1, "CCSD(T)": 1.03}, {"member": "e⁻ + InEt2 → InEt + C2H5⁻ (X = Et)", "ωB97M-V": 1.17, "PBE0-D3(BJ)": 1.31, "r²SCAN-D4": 1.33, "B2GP-PLYP-D3(BJ)": 1.18, "CCSD(T)": 1.11}, {"member": "e⁻ + InEtCl → InEt + Cl⁻ (X = Cl)", "ωB97M-V": -0.68, "PBE0-D3(BJ)": -0.55, "r²SCAN-D4": -0.43, "B2GP-PLYP-D3(BJ)": -0.67, "CCSD(T)": -0.72}, {"member": "e⁻ + InEt(hmds) → InEt + hmds⁻ (X = hmds, bis(trimethylsilyl)amido)", "ωB97M-V": -0.48, "PBE0-D3(BJ)": -0.36, "r²SCAN-D4": -0.32, "B2GP-PLYP-D3(BJ)": -0.4}], "agreement": {"margin": 0.05, "all methods": {"on_each_member's_sign": {"agree": 5, "disagree": 0}, "on_each_pair's_order": {"agree": 9, "disagree": 0, "too_close_to_tell": 1}}, "PBE0-D3(BJ) against ωB97M-V": {"on_each_member's_sign": {"agree": 5, "disagree": 0}, "on_each_pair's_order": {"agree": 9, "disagree": 0, "too_close_to_tell": 1}, "mean_difference": 0.132, "mean_absolute_difference_as_percent_of_the_mean_size": 15.9, "mean_absolute_difference_in_changes_between_members_as_percent_of_their_mean_size": 0.9}, "r²SCAN-D4 against ωB97M-V": {"on_each_member's_sign": {"agree": 5, "disagree": 0}, "on_each_pair's_order": {"agree": 9, "disagree": 0, "too_close_to_tell": 1}, "mean_difference": 0.182, "mean_absolute_difference_as_percent_of_the_mean_size": 21.9, "mean_absolute_difference_in_changes_between_members_as_percent_of_their_mean_size": 4.3}, "B2GP-PLYP-D3(BJ) against ωB97M-V": {"on_each_member's_sign": {"agree": 5, "disagree": 0}, "on_each_pair's_order": {"agree": 9, "disagree": 0, "too_close_to_tell": 1}, "mean_difference": 0.032, "mean_absolute_difference_as_percent_of_the_mean_size": 4.8, "mean_absolute_difference_in_changes_between_members_as_percent_of_their_mean_size": 5.1}, "CCSD(T) against ωB97M-V": {"on_each_member's_sign": {"agree": 4, "disagree": 0}, "on_each_pair's_order": {"agree": 5, "disagree": 0, "too_close_to_tell": 1}, "mean_difference": -0.06, "mean_absolute_difference_as_percent_of_the_mean_size": 6.5, "mean_absolute_difference_in_changes_between_members_as_percent_of_their_mean_size": 2.7}}}, {"quantity": "the threshold at 0 K of dissociative ionisation, in eV", "methods_and_checks": ["A threshold is the least energy that an electron has to bring for the parts at rest, with no barrier or resonance calculated, and a negative one means that the step gives out energy. Single points in PySCF, in a triple-zeta basis with diffuse functions (quadruple zeta for CCSD(T)), on ωB97X-D3(BJ) structures, with a shared spin–orbit shift and, unless the value is vertical, zero-point energy. A member may never have been made. Each ion has the lowest form that any start reached. Other isomers weren't searched for, and may lie lower. The check that follows covers only the members that are marked as within it. On 16 measured thresholds of dissociative ionisation (of halomethanes, three hydrides and three carbonyls), ωB97M-V is off by a mean of 0.25 eV (2.1%), which passes the limit of 3% that was set beforehand, as do its trends."], "members": [{"member": "e⁻ + InHEt → InEt⁺ + H + 2 e⁻ (X = H)", "ωB97M-V": 8.43, "PBE0-D3(BJ)": 8.26, "r²SCAN-D4": 8.35, "B2GP-PLYP-D3(BJ)": 8.18, "CCSD(T)": 8.38}, {"member": "e⁻ + InMeEt → InEt⁺ + CH3 + 2 e⁻ (X = Me)", "ωB97M-V": 8.13, "PBE0-D3(BJ)": 8.0, "r²SCAN-D4": 7.92, "B2GP-PLYP-D3(BJ)": 7.93, "CCSD(T)": 8.09}, {"member": "e⁻ + InEt2 → InEt⁺ + C2H5 + 2 e⁻ (X = Et)", "ωB97M-V": 7.88, "PBE0-D3(BJ)": 7.75, "r²SCAN-D4": 7.67, "B2GP-PLYP-D3(BJ)": 7.72, "CCSD(T)": 7.89}, {"member": "e⁻ + InEtCl → InEt⁺ + Cl + 2 e⁻ (X = Cl)", "ωB97M-V": 9.86, "PBE0-D3(BJ)": 9.8, "r²SCAN-D4": 9.92, "B2GP-PLYP-D3(BJ)": 9.72, "CCSD(T)": 9.81}, {"member": "e⁻ + InEt(hmds) → InEt⁺ + hmds + 2 e⁻ (X = hmds, bis(trimethylsilyl)amido)", "ωB97M-V": 9.08, "PBE0-D3(BJ)": 8.9, "r²SCAN-D4": 8.9, "B2GP-PLYP-D3(BJ)": 9.1}], "agreement": {"margin": 0.05, "all methods": {"on_each_member's_sign": {"agree": 5, "disagree": 0}, "on_each_pair's_order": {"agree": 10, "disagree": 0}}, "PBE0-D3(BJ) against ωB97M-V": {"on_each_member's_sign": {"agree": 5, "disagree": 0}, "on_each_pair's_order": {"agree": 10, "disagree": 0}, "mean_difference": -0.134, "mean_absolute_difference_as_percent_of_the_mean_size": 1.5, "mean_absolute_difference_in_changes_between_members_as_percent_of_their_mean_size": 5.7}, "r²SCAN-D4 against ωB97M-V": {"on_each_member's_sign": {"agree": 5, "disagree": 0}, "on_each_pair's_order": {"agree": 10, "disagree": 0}, "mean_difference": -0.124, "mean_absolute_difference_as_percent_of_the_mean_size": 1.7, "mean_absolute_difference_in_changes_between_members_as_percent_of_their_mean_size": 13.6}, "B2GP-PLYP-D3(BJ) against ωB97M-V": {"on_each_member's_sign": {"agree": 5, "disagree": 0}, "on_each_pair's_order": {"agree": 10, "disagree": 0}, "mean_difference": -0.146, "mean_absolute_difference_as_percent_of_the_mean_size": 1.8, "mean_absolute_difference_in_changes_between_members_as_percent_of_their_mean_size": 12.2}, "CCSD(T) against ωB97M-V": {"on_each_member's_sign": {"agree": 4, "disagree": 0}, "on_each_pair's_order": {"agree": 6, "disagree": 0}, "mean_difference": -0.0325, "mean_absolute_difference_as_percent_of_the_mean_size": 0.4, "mean_absolute_difference_in_changes_between_members_as_percent_of_their_mean_size": 3.0}}}, {"quantity": "the threshold at 0 K of dissociative attachment, with the electron on what remains, in eV", "methods_and_checks": ["A threshold is the least energy that an electron has to bring for the parts at rest, with no barrier or resonance calculated, and a negative one means that the step gives out energy. Single points in PySCF, in a triple-zeta basis with diffuse functions (quadruple zeta for CCSD(T)), on ωB97X-D3(BJ) structures, with a shared spin–orbit shift and, unless the value is vertical, zero-point energy. A member may never have been made. Each ion has the lowest form that any start reached. Other isomers weren't searched for, and may lie lower. Thresholds of attachment aren't checked against measurements."], "members": [{"member": "e⁻ + InHEt → InEt⁻ + H (X = H)", "ωB97M-V": 1.31, "PBE0-D3(BJ)": 1.15, "r²SCAN-D4": 1.21, "B2GP-PLYP-D3(BJ)": 1.14, "CCSD(T)": 1.17}, {"member": "e⁻ + InMeEt → InEt⁻ + CH3 (X = Me)", "ωB97M-V": 1.01, "PBE0-D3(BJ)": 0.89, "r²SCAN-D4": 0.77, "B2GP-PLYP-D3(BJ)": 0.89, "CCSD(T)": 0.88}, {"member": "e⁻ + InEt2 → InEt⁻ + C2H5 (X = Et)", "ωB97M-V": 0.76, "PBE0-D3(BJ)": 0.64, "r²SCAN-D4": 0.52, "B2GP-PLYP-D3(BJ)": 0.67, "CCSD(T)": 0.68}, {"member": "e⁻ + InEtCl → InEt⁻ + Cl (X = Cl)", "ωB97M-V": 2.74, "PBE0-D3(BJ)": 2.69, "r²SCAN-D4": 2.77, "B2GP-PLYP-D3(BJ)": 2.67, "CCSD(T)": 2.6}, {"member": "e⁻ + InEt(hmds) → InEt⁻ + hmds (X = hmds, bis(trimethylsilyl)amido)", "ωB97M-V": 1.96, "PBE0-D3(BJ)": 1.79, "r²SCAN-D4": 1.76, "B2GP-PLYP-D3(BJ)": 2.06}], "agreement": {"margin": 0.05, "all methods": {"on_each_member's_sign": {"agree": 5, "disagree": 0}, "on_each_pair's_order": {"agree": 10, "disagree": 0}}, "PBE0-D3(BJ) against ωB97M-V": {"on_each_member's_sign": {"agree": 5, "disagree": 0}, "on_each_pair's_order": {"agree": 10, "disagree": 0}, "mean_difference": -0.124, "mean_absolute_difference_as_percent_of_the_mean_size": 8.0, "mean_absolute_difference_in_changes_between_members_as_percent_of_their_mean_size": 5.7}, "r²SCAN-D4 against ωB97M-V": {"on_each_member's_sign": {"agree": 5, "disagree": 0}, "on_each_pair's_order": {"agree": 10, "disagree": 0}, "mean_difference": -0.15, "mean_absolute_difference_as_percent_of_the_mean_size": 10.4, "mean_absolute_difference_in_changes_between_members_as_percent_of_their_mean_size": 13.8}, "B2GP-PLYP-D3(BJ) against ωB97M-V": {"on_each_member's_sign": {"agree": 5, "disagree": 0}, "on_each_pair's_order": {"agree": 10, "disagree": 0}, "mean_difference": -0.07, "mean_absolute_difference_as_percent_of_the_mean_size": 7.1, "mean_absolute_difference_in_changes_between_members_as_percent_of_their_mean_size": 12.0}, "CCSD(T) against ωB97M-V": {"on_each_member's_sign": {"agree": 4, "disagree": 0}, "on_each_pair's_order": {"agree": 6, "disagree": 0}, "mean_difference": -0.123, "mean_absolute_difference_as_percent_of_the_mean_size": 8.4, "mean_absolute_difference_in_changes_between_members_as_percent_of_their_mean_size": 3.0}}}]}